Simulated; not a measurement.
{"formula": "TaNb2Mo3", "space_group": "P4/mmm", "property": "electron–phonon coupling and superconductivity", "method": {"name": "Harmonic phonons and their coupling to the electrons by linear response in r²SCAN, without spin–orbit coupling, and then the isotropic Eliashberg equations, with an assumed μ* of 0.13, the conventional value (arXiv:cond-mat/9604124), which we take at the phonons' root mean square energy", "program": "dft", "known_error": "In our tests on 39 superconductors it gave 0.3 to 5.5 times the measured transition temperature, and typically 1.3 times, on 20 its λ was typically 1.5 times the value inferred from experiment, and a few metals that hardly superconduct, or don't, got transitions of up to 12 K."}, "notes": ["The mesh of phonons stands for a supercell 17 Å wide. The electrons' smearing of 0.4 eV, with which the phonons were calculated, can hide a weak charge-density wave. For the sums over the Fermi surface, the phonons and their coupling were interpolated onto a much denser mesh.", "Spin–orbit coupling is left out, which may matter with Ta.", "A transition temperature of zero means that none was found down to 0.1 K."], "structure": {"cell": {"a": 3.217, "c": 9.659}, "sites": [["Ta", "1a", 0, 0, 0], ["Nb", "2g", 0, 0, 0.3331], ["Mo", "1d", 0.5, 0.5, 0.5], ["Mo", "2h", 0.5, 0.5, 0.1669]], "relaxed_in": "r²SCAN", "starting_structure": "a calculated one from the Open Quantum Materials Database"}, "values": {"electron_phonon_coupling_lambda": 0.28, "lambda_by_the_element_that_moves": {"Ta": 0.05, "Nb": 0.09, "Mo": 0.14}, "three_lowest_branches_share_of_lambda_percent": 21, "most_strongly_coupled_share_of_the_zone_that_gives_half_of_lambda_percent": 44, "superconducting_temperature_K": 0.0, "superconducting_temperature_at_other_mu_star_K": {"0.10": 0, "0.16": 0}, "superconducting_temperature_anisotropic_K": 0.0, "sommerfeld_coefficient_with_phonon_enhancement_mJ_per_K2_per_mol_of_formula_units": 10, "states_of_both_spins_at_fermi_level_per_eV_per_atom": 0.55, "plasma_energy_eV": 7.9, "root_mean_square_fermi_speed_1e6_m_per_s": 0.85, "coupling_weighted_logarithmic_mean_phonon_energy_meV": 20, "coupling_weighted_root_mean_square_phonon_energy_meV": 22, "lambda_times_mean_square_phonon_energy_meV2": 140, "phonon_energy_below_which_half_of_lambda_lies_meV": 23, "highest_phonon_energy_meV": 32}, "ground_state": {"method": "r²SCAN", "program": "dft", "energy_above_hull_meV_per_atom": 2, "magnetic_order": "none"}, "notes_on_the_results": {"notes": ["With an eighth of the points on the mesh for the Fermi surface, λ comes out within 1%. The full mesh's density of states is within 3% of the converged one. There were 2 runs, in which the phonons' mesh, the k-points and the Fermi surface's mesh stood for supercells of the following widths. At 13, 39 and 103 Å, the softest phonons depended much on their interpolation, and λ was 0.29. The run at 17, 33 and 100 Å gave this result. At q = (0, 0, 0.5) and q = (0.5, 0.5, 0.5) in the reciprocal axes of the cell that is given, where a distortion would double the primitive cell, the phonons are merely interpolated, so an instability there could be missed."]}, "run_times": {"this_property": ["r²SCAN single point, 2 runs (6 atoms): 6 s (100 k-points) and 18 s (864 k-points) on 4 vCPUs (Intel Xeon).", "r²SCAN relaxation (6 atoms, 384 k-points, 4 steps): 19 s on 4 vCPUs (Intel Xeon).", "r²SCAN relaxation (6 atoms, 864 k-points, 5 steps): 10 s on 16 vCPUs (Intel Xeon).", "r²SCAN DFPT electron–phonon coupling with its ground state, Boltzmann resistivity and Eliashberg equations, 2 runs (6 atoms): 16 min (432 k-points, 16-point q-mesh, 8,192-point fine k- and q-mesh) and 37 min (288 k-points, 36-point q-mesh, 7,776-point fine k- and q-mesh) on 60 vCPUs (Intel Xeon).", "Together these used 53 vCPU-hours."]}}